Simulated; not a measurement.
{"formula": "Ra2PuN3", "space_group": "Cmcm", "property": "electric field gradients and quadrupole couplings", "method": {"name": "r²SCAN", "program": "dft", "known_error": "In our tests on 74 crystals, none a known magnet or with a U, 83 quadrupole couplings lay typically 10% from the measured ones, but small ones can be far off, and in four salts with nearly degenerate d orbitals Fe's Mössbauer splittings were mostly 1.6 to 3 times too large."}, "notes": ["The gradients are for atoms at rest. Vzz is the tensor's principal value of largest size. A coupling is the size of eQVzz/h, for the isotope's tabulated quadrupole moment Q (Stone, IAEA, INDC(NDS)-0833, 2021). A site's number counts its element's sites in the structure's order.", "Spin–orbit coupling is left out, which can move the gradients at and beside Pu. In our tests it moved some heavy elements' by next to nothing, and Bi's in Bi₂Se₃ by over half.", "We haven't compared a gradient at Ra with measurement, so the known error doesn't cover it.", "The gradients are those of the magnetic state, whose order, uneven filling of the orbitals or slight distortion can give a site a gradient or an asymmetry that the structure's symmetry forbids. Where it makes a site's atoms differ, the largest is given. An NQR line leaves out the hyperfine field of that order, which would split it.", "The remaining notes are on the crystal's structure and ground state.", "Nearly all the compounds of Ra from which the hull is built are copies of like elements' compounds, so a missing competing phase is likelier than usual.", "A partly filled 5f shell has several states in r²SCAN, and a calculation can end in one that is up to 0.1 eV per atom above the lowest, with another gap and another ranking of the magnetic orders.", "r²SCAN puts the filled 5f levels of plutonium too high and the empty ones too low, so the real gap may be much wider than r²SCAN's.", "With spin–orbit coupling a gap in r²SCAN is usually too narrow, so it needn't be nearer the real one than the gap without.", "r²SCAN can choose the wrong magnetic order, or give one to a crystal that really has none."], "caution": "Some of these results are doubtful; see the notes after them.", "values": {"sites": {"Ra": {"Vzz_1e21_V_per_m2": 25.6, "asymmetry": 0.97}, "Pu": {"Vzz_1e21_V_per_m2": null}, "N1": {"Vzz_1e21_V_per_m2": 1.36, "asymmetry": 0.63, "Vzz_axis": "at 84° to its shortest bond (to Pu)", "isotope": "14N", "quadrupole_coupling_size_MHz": 0.671, "highest_NQR_line_MHz": 0.609}, "N2": {"Vzz_1e21_V_per_m2": -1.03, "asymmetry": 0.42, "Vzz_axis": "at 47° to its shortest bond (to Pu)", "isotope": "14N", "quadrupole_coupling_size_MHz": 0.511, "highest_NQR_line_MHz": 0.437}}}, "structure": {"cell": {"a": 13.97, "b": 6.127, "c": 6.282}, "sites": [["Ra", "8g", 0.1504, 0.2252, 0.25], ["Pu", "4c", 0, 0.7518, 0.25], ["N", "4a", 0, 0, 0], ["N", "8g", 0.139, 0.7201, 0.25]], "relaxed_in": "r²SCAN", "starting_structure": "a guess, made by putting other elements into another crystal's structure, with its cell estimated from like compounds, by learned potentials and a fit to DFT's volumes"}, "ground_state": {"method": "r²SCAN", "program": "dft", "energy_above_hull_meV_per_atom": 0, "magnetic_order": "antiferromagnetic"}, "notes_on_the_results": {"notes": ["In 10²¹ V/m², Vzz comes out as −19.7 (asymmetry 0.61) at Pu. That isn't given as a value, since the f shell may be partly filled, and this calculation can't be relied on for which of its orbitals are filled.", "By Löwdin's projections, N1's p orbital along the axis of Vzz holds 1.32 electrons, and the two across it 1.33 each on average; N2's p orbital along the axis of Vzz holds 1.33 electrons, and the two across it 1.30 each on average. These counts move charge from anions to cations, so they compare only between sites with like neighbours, and to about 0.03 electron. In our tests an imbalance of under 0.2 electron followed the gradient poorly.", "Where the asymmetry is near 1, Vzz's sign and axis say little.", "The remaining notes are on the crystal's structure and ground state.", "The ground state's moments on plutonium are the spins alone, without the orbital moments that spin–orbit coupling brings. The real moments on plutonium, and their order, may be quite different, or they may vanish.", "The ground state's band edges weren't searched for again with spin–orbit coupling, so its gap with that may be too wide."]}, "run_times": {"this_property": ["r²SCAN single point with electric field gradients (24 atoms, 72 k-points, spin-polarised): 32 s on 16 vCPUs (Intel Xeon).", "r²SCAN single point (24 atoms, 72 k-points, spin-polarised): 56 s on 16 vCPUs (Intel Xeon).", "Together these used 23 vCPU-minutes."]}}